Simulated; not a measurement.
{"material": "amorphous SiO₂/largely crystalline HfO₂ with an oxide layer of 50% Ra and 50% Th", "family": "dipole layers between amorphous silica and largely crystalline hafnia", "design": {"dopant": "Ra", "codopant": "Th", "share": 50}, "added_cations_1e14_per_cm2": {"Ra": 3.63, "Th": 3.63}, "method": "Learned potentials made this structure. NEP89 quenched the two films, and PET-MAD relaxed them, and then, with every mass set to 25 u, melted the middle of the stack at 5000 K, held it at 3200 K for 4.5 ps, cooled it to 1400 K in 9 ps and then to 100 K, and relaxed it. r²SCAN at 500 eV (PAW, Γ point, dipole correction) then relaxed it for up to 12 steps, towards 0.12 eV/Å. Atoms tagged 0 stayed where the potentials put them, and those tagged 2 moved as one body. The undoped stacks' and crystalline oxides' values were calculated beforehand in the DFT code, with the same PAW files. A threshold shift is the vacuum step of a blank, which is the same stack with a layer of HfO₂, less this stack's.", "check_against_measurements": "This method missed its check: for six elements, differences between mean shifts were 0.32 V off, where 0.25 was allowed and predicting no change gives 0.44. That supports a large change's direction, and not its size. The other quantities are unchecked. No measured shift was compared for Ra. No measured shift was compared for Th.", "limits": "There is no silicon channel, gate metal or fixed charge, and the layer was put at the interface by hand. The potentials have no explicit long-range electrostatics. PET-MAD's energies favour large dipoles more than r²SCAN's do, so it probably exaggerates differences between layers. The slab's free faces can set its gap. The melt's height is fixed by an assumed volume for each oxide, which the added thickness mostly repeats.", "note": "This is one small glass. Its step scatters from glass to glass by 0.6 to 1.2 V, depending on the layer, so only the mean of many is a prediction. A state's shares are as the DFT code divides it among the atoms, and another division would give other shares.", "zero_of_the_shifts": "The blank only adds HfO₂ to HfO₂, which should shift nothing, yet its vacuum step lies 0.26 ± 0.05 V from that of the stack with no layer, for an unknown cause. So the zero of these shifts is unsure by about that much, and those from the blank were mostly more negative than the measured ones.", "threshold_shift_of_all_cells_V": {"mean": -0.759, "standard_error": 0.076, "cells": 128, "mean_from_the_stack_with_no_layer": -0.494}, "r2SCAN": {"vacuum_step_hafnia_less_silica_eV": -1.074, "slab_gap_eV": 2.774, "highest_filled_state_shares": {"O": 0.91, "Si": 0.0, "Hf": 0.0, "Ra": 0.08, "Th": 0.0}, "lowest_empty_state_shares": {"O": 0.44, "Si": 0.04, "Hf": 0.03, "Ra": 0.12, "Th": 0.38}, "threshold_shift_V": -0.607, "largest_force_left_eV_per_angstrom": 0.099, "dopants": {"Ra": {"effective_coordination_number": 5.07, "oxygen_bond_angstrom": 2.747, "share_of_its_oxygens_on_Si": 0.41, "share_of_its_oxygens_on_Hf": 0.55}, "Th": {"effective_coordination_number": 5.21, "oxygen_bond_angstrom": 2.297, "share_of_its_oxygens_on_Si": 0.55, "share_of_its_oxygens_on_Hf": 0.4}}, "Si_O_Si_bridges": 42, "oxygens_on_one_Si": 12, "O_O_bonds": 0}, "structure_from_the_learned_potentials": {"cell_angstrom": [10.5, 10.5, 30.0], "elements": "O O Si O O Si O Si Si O O O Si O O O O O O O O O O Si O O O O O Si Si O Si Si O O O O Si O O O O Si Si O Si Si Si O O Si Si O Si O O O Si O O O Si O Si O O Si O O O Si O O Hf O O O Hf O Hf O O O O O O Hf O O Hf O O O O O Hf O Hf O Hf O Hf O Hf Hf O Hf Hf Hf O Hf O O Hf O O Hf O Hf O Hf O O O O O O O O Hf Hf O Hf O O O O Hf O Hf O O O Ra Th O Ra O O Th Ra O Th O Ra O Th O O O O O O", "tags": "10111001000001111011110001100110010111100010001010000010110100100001101012122121121112211211112112221122221222212121212211221221111211122221121211111111111111111111", "positions_angstrom": [[6.69, 6.814, 10.843], [4.267, 9.809, 8.794], [1.936, 1.101, 11.592], [9.865, 2.992, 13.476], [0.333, 1.236, 15.516], [1.011, 0.326, 6.747], [6.202, 9.382, 6.874], [6.132, 9.17, 12.473], [4.406, 6.244, 7.216], [1.91, 1.123, 5.646], [3.037, 5.492, 7.607], [6.726, 3.792, 5.186], [10.164, 8.204, 6.634], [1.072, 6.394, 10.028], [6.838, 4.937, 12.522], [2.666, 7.998, 13.213], [4.27, 7.788, 16.904], [7.624, 4.59, 7.604], [2.44, 8.93, 10.453], [4.535, 6.071, 12.24], [0.376, 0.85, 11.435], [2.676, 1.017, 10.143], [8.337, 10.475, 7.865], [10.288, 6.881, 9.176], [7.386, 8.302, 8.913], [1.88, 3.945, 9.35], [7.43, 9.2, 11.445], [5.408, 3.419, 7.468], [9.9, 5.67, 8.17], [3.131, 8.882, 11.953], [6.107, 6.375, 12.265], [10.489, 1.35, 7.453], [3.357, 1.663, 6.172], [1.272, 4.852, 10.535], [8.288, 2.269, 6.533], [0.452, 3.932, 15.696], [10.363, 4.275, 11.039], [8.736, 2.247, 15.771], [7.737, 7.952, 10.407], [9.252, 4.658, 5.682], [2.946, 2.609, 7.453], [0.332, 9.541, 6.021], [4.742, 8.871, 11.673], [2.288, 4.052, 7.782], [7.985, 3.82, 6.214], [8.599, 2.178, 9.168], [6.265, 3.66, 11.599], [4.647, 9.438, 7.253], [2.773, 10.114, 9.326], [0.233, 6.815, 5.999], [1.908, 10.267, 7.971], [6.268, 4.406, 8.457], [8.918, 1.454, 7.771], [4.84, 5.424, 5.85], [10.151, 2.729, 15.01], [10.433, 8.205, 8.249], [2.306, 4.939, 11.784], [6.401, 3.971, 10.009], [7.622, 9.087, 7.528], [9.232, 7.308, 10.393], [4.16, 0.255, 6.4], [5.475, 5.844, 8.424], [9.285, 0.644, 15.939], [4.175, 7.852, 7.006], [10.364, 5.351, 6.638], [8.543, 8.26, 6.475], [1.026, 4.237, 6.781], [3.688, 4.714, 12.557], [4.685, 3.482, 12.013], [4.233, 2.712, 5.256], [7.084, 2.377, 12.018], [5.255, 3.833, 5.871], [6.029, 9.445, 19.039], [6.873, 0.763, 24.753], [7.119, 2.534, 20.706], [6.876, 4.262, 24.763], [1.622, 0.761, 24.754], [3.022, 4.122, 20.674], [2.918, 9.503, 24.385], [8.95, 6.994, 15.665], [7.313, 6.096, 20.592], [9.644, 2.51, 22.994], [3.032, 0.768, 21.074], [3.242, 2.278, 15.651], [8.378, 2.626, 19.004], [9.315, 7.762, 24.806], [6.922, 6.009, 22.802], [4.597, 4.562, 19.491], [5.836, 4.349, 21.111], [6.918, 9.512, 22.796], [1.759, 5.864, 20.623], [0.439, 0.804, 21.129], [1.93, 6.461, 15.523], [5.577, 2.563, 19.347], [6.922, 2.519, 22.8], [2.946, 1.943, 18.908], [9.675, 4.222, 19.508], [1.67, 6.007, 22.802], [2.92, 2.506, 24.387], [6.874, 7.764, 24.755], [7.102, 9.368, 20.752], [4.543, 0.512, 17.537], [8.17, 9.509, 24.38], [4.39, 9.505, 22.994], [0.256, 0.76, 23.28], [8.171, 2.508, 24.384], [5.9, 10.388, 13.463], [8.171, 6.009, 24.387], [2.919, 6.004, 24.389], [0.255, 7.759, 23.281], [4.064, 7.756, 24.812], [1.754, 9.658, 20.671], [4.068, 4.255, 24.814], [8.322, 4.24, 21.026], [5.504, 7.757, 23.284], [3.383, 9.28, 19.498], [4.393, 6.007, 23.001], [9.751, 0.944, 19.3], [1.622, 7.756, 24.757], [0.259, 4.26, 23.284], [1.574, 9.064, 16.379], [2.942, 8.204, 15.355], [9.315, 0.757, 24.805], [9.642, 9.511, 22.988], [5.732, 7.766, 21.105], [4.063, 0.751, 24.807], [1.673, 2.516, 22.8], [1.005, 7.758, 20.974], [5.92, 6.126, 19.049], [5.809, 0.743, 21.162], [4.486, 0.666, 19.575], [5.509, 4.259, 23.288], [0.813, 10.122, 18.925], [1.875, 2.43, 20.623], [0.797, 5.459, 18.914], [4.395, 2.509, 23.0], [1.668, 9.507, 22.798], [9.318, 4.258, 24.808], [5.504, 0.757, 23.282], [8.336, 7.872, 20.528], [4.707, 7.826, 18.899], [1.626, 4.259, 24.762], [8.249, 0.606, 20.573], [9.643, 6.009, 22.998], [7.002, 8.429, 15.912], [4.069, 1.404, 13.781], [4.368, 4.313, 17.516], [10.192, 7.587, 17.782], [8.612, 10.112, 14.987], [0.446, 2.545, 19.08], [2.619, 4.49, 16.176], [6.297, 2.442, 16.914], [9.121, 0.217, 17.495], [2.389, 0.594, 17.023], [2.768, 10.424, 12.463], [10.22, 6.182, 13.777], [0.498, 4.218, 21.156], [9.251, 2.342, 11.301], [3.413, 6.387, 19.58], [3.587, 4.445, 14.13], [8.528, 5.713, 18.946], [2.387, 2.285, 12.573], [6.387, 7.662, 13.271], [3.567, 10.187, 15.075]]}, "structure_after_r2SCAN": {"cell_angstrom": [10.5, 10.5, 30.0], "elements": "O O Si O O Si O Si Si O O O Si O O O O O O O O O O Si O O O O O Si Si O Si Si O O O O Si O O O O Si Si O Si Si Si O O Si Si O Si O O O Si O O O Si O Si O O Si O O O Si O O Hf O O O Hf O Hf O O O O O O Hf O O Hf O O O O O Hf O Hf O Hf O Hf O Hf Hf O Hf Hf Hf O Hf O O Hf O O Hf O Hf O Hf O O O O O O O O Hf Hf O Hf O O O O Hf O Hf O O O Ra Th O Ra O O Th Ra O Th O Ra O Th O O O O O O", "tags": "10111001000001111011110001100110010111100010001010000010110100100001101012122121121112211211112112221122221222212121212211221221111211122221121211111111111111111111", "positions_angstrom": [[6.737, 6.7, 10.78], [4.267, 9.809, 8.794], [1.745, 0.991, 11.578], [9.948, 2.972, 13.387], [0.677, 1.064, 15.181], [1.011, 0.326, 6.747], [6.202, 9.382, 6.874], [6.119, 9.115, 12.476], [4.406, 6.244, 7.216], [1.91, 1.123, 5.646], [3.037, 5.492, 7.607], [6.726, 3.792, 5.186], [10.164, 8.204, 6.634], [1.088, 6.371, 9.987], [6.656, 4.848, 12.516], [2.689, 7.732, 13.051], [4.571, 7.474, 16.597], [7.624, 4.59, 7.604], [2.452, 8.788, 10.347], [4.442, 5.992, 11.858], [0.199, 0.871, 11.248], [2.654, 0.898, 10.213], [8.337, 10.475, 7.865], [10.288, 6.881, 9.176], [7.386, 8.302, 8.913], [1.876, 3.917, 9.34], [7.378, 9.102, 11.423], [5.408, 3.419, 7.468], [9.9, 5.67, 8.17], [3.004, 8.794, 11.902], [5.994, 6.292, 12.134], [10.489, 1.35, 7.453], [3.357, 1.663, 6.172], [1.2, 4.819, 10.492], [8.288, 2.269, 6.533], [0.6, 3.706, 15.656], [10.245, 4.294, 10.909], [9.004, 1.874, 15.562], [7.736, 7.89, 10.389], [9.252, 4.658, 5.682], [2.946, 2.609, 7.453], [0.332, 9.541, 6.021], [4.625, 9.176, 11.774], [2.288, 4.052, 7.782], [7.985, 3.82, 6.214], [8.599, 2.178, 9.168], [6.102, 3.589, 11.568], [4.647, 9.438, 7.253], [2.763, 10.051, 9.323], [0.233, 6.815, 5.999], [1.908, 10.267, 7.971], [6.268, 4.406, 8.457], [8.918, 1.454, 7.771], [4.84, 5.424, 5.85], [10.363, 2.537, 14.865], [10.433, 8.205, 8.249], [2.142, 4.836, 11.809], [6.379, 3.917, 9.994], [7.622, 9.087, 7.528], [9.245, 7.294, 10.386], [4.16, 0.255, 6.4], [5.475, 5.844, 8.424], [9.689, 0.313, 15.57], [4.175, 7.852, 7.006], [10.364, 5.351, 6.638], [8.543, 8.26, 6.475], [1.026, 4.237, 6.781], [3.598, 4.715, 12.47], [4.511, 3.423, 11.901], [4.233, 2.712, 5.256], [6.877, 2.286, 12.027], [5.255, 3.833, 5.871], [6.517, 9.073, 18.613], [7.39, 0.433, 24.353], [7.61, 2.198, 20.275], [7.393, 3.933, 24.362], [2.138, 0.431, 24.353], [3.493, 3.806, 20.338], [3.434, 9.174, 23.984], [9.014, 6.793, 15.478], [7.817, 5.754, 20.198], [10.16, 2.181, 22.594], [3.517, 0.461, 20.658], [3.59, 2.103, 15.316], [8.899, 2.277, 18.632], [9.831, 7.433, 24.405], [7.438, 5.68, 22.401], [5.065, 4.223, 19.151], [6.338, 3.997, 20.74], [7.434, 9.183, 22.396], [2.226, 5.534, 20.211], [0.918, 0.497, 20.745], [1.989, 6.304, 15.529], [6.092, 2.264, 18.9], [7.439, 2.19, 22.399], [3.462, 1.717, 18.54], [10.16, 3.865, 19.085], [2.186, 5.677, 22.401], [3.436, 2.177, 23.987], [7.39, 7.434, 24.354], [7.567, 9.033, 20.342], [4.965, 0.214, 17.127], [8.686, 9.18, 23.979], [4.906, 9.176, 22.594], [0.772, 0.431, 22.879], [8.687, 2.179, 23.983], [6.179, 10.301, 13.519], [8.687, 5.68, 23.986], [3.435, 5.675, 23.988], [0.772, 7.43, 22.88], [4.58, 7.427, 24.411], [2.251, 9.329, 20.276], [4.584, 3.926, 24.413], [8.819, 3.888, 20.625], [6.02, 7.428, 22.883], [3.897, 8.96, 19.166], [4.909, 5.678, 22.6], [10.215, 0.602, 18.897], [2.138, 7.427, 24.356], [0.775, 3.93, 22.884], [1.873, 8.891, 16.14], [3.15, 7.897, 15.151], [9.831, 0.428, 24.404], [10.158, 9.181, 22.588], [6.219, 7.448, 20.733], [4.579, 0.422, 24.406], [2.189, 2.187, 22.4], [1.475, 7.421, 20.57], [6.395, 5.779, 18.707], [6.293, 0.42, 20.746], [4.974, 0.385, 19.147], [6.026, 3.93, 22.887], [1.32, 9.83, 18.572], [2.352, 2.108, 20.227], [1.389, 5.03, 18.431], [4.911, 2.18, 22.6], [2.185, 9.178, 22.397], [9.834, 3.928, 24.407], [6.02, 0.428, 22.881], [8.812, 7.55, 20.134], [5.162, 7.485, 18.544], [2.142, 3.93, 24.361], [8.732, 0.249, 20.172], [10.159, 5.68, 22.597], [7.222, 8.47, 15.702], [4.146, 1.109, 13.43], [4.678, 4.12, 17.199], [10.514, 7.352, 17.475], [9.099, 9.842, 14.516], [0.955, 2.177, 18.638], [2.739, 4.349, 16.171], [6.449, 2.34, 16.296], [9.598, -0.201, 17.112], [2.759, 0.375, 16.685], [2.34, 10.201, 12.454], [10.385, 6.053, 13.646], [0.966, 3.896, 20.739], [9.129, 2.394, 11.314], [3.902, 6.074, 19.289], [3.622, 4.661, 14.052], [9.057, 5.388, 18.607], [2.304, 2.132, 12.54], [6.164, 7.566, 13.162], [3.749, 9.899, 14.731]]}, "run_times": ["melt and quench of 2 cells with the learned potential PET-MAD, 64 runs (164 atoms): 2,146 to 8,077 s each on 4 vCPUs (AMD EPYC, Intel Xeon).", "r²SCAN relaxation, 128 runs (164 atoms): 296 to 2,464 s each on 16 vCPUs (AMD EPYC, Intel Xeon).", "HSE06 single point, 4 runs (164 atoms): 992 to 1,272 s each on 16 vCPUs (Intel Xeon)."]}